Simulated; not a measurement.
{"formula": "Ca2MnInO5", "space_group": "P2_1", "property": "orbital make-up of the electronic states", "method": {"name": "r²SCAN+U (U = 1.7 eV on Mn), with Löwdin's projections of the states", "program": "our DFT code", "known_error": "In our tests on eleven compounds of Cr to Ni, VASP's U, which acts on other orbitals than our DFT code's, gave the d states 1 to 9 points more of the valence edge, in one made the lowest empty state another band's, and moved the d states' centre up by up to 0.4 eV and the anion's p down by up to 0.6 in the five where those were compared, while another choice of orbitals often changes a share by 10 to 60% of itself."}, "notes": ["Our DFT code projects the states on free atoms' orbitals, made orthogonal by Löwdin's method, and our own script averages over energy, so counts and shares are approximate.", "A shell's centre is the mean energy of the middle 80% of its filled states, over all its element's atoms, and its marks are the means around their 10% and 90% points. Its count includes its share of the bonds, so a formally empty shell has one too.", "What a shell has below the lowest energy that is counted, as in the 2s bands of N, O and F, is left out, so its count can be short.", "Energies are from the valence-band top, and states are counted down to −12 eV, or −17 for In 5s. A shell may have gaps between its marks, so its centre is a mean and needn't be a level. Weight in a distant band can pull a mark far out, and the centre too.", "The U lowers the filled states of the shell that it acts on and raises the empty ones, so these figures depend on its size.", "The shares of the highest filled and the lowest empty state are means over any states that are degenerate with them. Those within 0.3 eV can differ, since a flatter band nearby can outweigh that state.", "The rest of the states lies in shells that aren't named, such as most elements' outer s, or in no orbital, as between the atoms. Most metals' empty p shells aren't projected on, so their neighbours' counts and shares take in part of that weight.", "The empty d shell of Ca is projected on for the shares, and not for the counts.", "The d shell of Ca is wide enough to take in part of the neighbours' states, so its weight in the filled states can be too high.", "These states are calculated without spin–orbit coupling, which would split In 5p.", "The remaining notes are on the crystal's structure and ground state.", "In our tests on oxides, the gap in r²SCAN with a U missed measured ones by 0.5 eV on average, and was about as often too wide as too narrow.", "r²SCAN+U can choose the wrong magnetic order, or give one to a crystal that really has none."], "caution": "The crystal's structure or ground state is in some doubt; see the notes after the results.", "structure": {"cell": {"a": 3.274, "b": 10.751, "c": 6.612, "beta": 103.91}, "sites": [["Ca", "2a", 0.0482, 0, 0.1735], ["Ca", "2a", 0.1577, 0.6221, 0.2963], ["Mn", "2a", 0.4354, 0.7708, 0.9412], ["In", "2a", 0.2451, 0.3524, 0.4401], ["O", "2a", 0.0695, 0.3754, 0.1117], ["O", "2a", 0.2495, 0.9903, 0.5314], ["O", "2a", 0.2901, 0.7238, 0.6418], ["O", "2a", 0.4261, 0.3167, 0.7672], ["O", "2a", 0.4506, 0.1033, 0.9795]], "relaxed_in": "r²SCAN+U (U = 1.7 eV on Mn)", "starting_structure": "a calculated one from the Alexandria database"}, "values": {"filled_shells": {"Mn 3d": {"electrons_per_atom": 5.0, "centre_eV": -3.23, "lower_mark_eV": -5.1, "upper_mark_eV": -0.4}, "In 5s": {"electrons_per_atom": 0.6, "centre_eV": -5.49, "lower_mark_eV": -6.0, "upper_mark_eV": -3.5}, "In 5p": {"electrons_per_atom": 0.7, "centre_eV": -3.72, "lower_mark_eV": -4.9, "upper_mark_eV": -2.1}, "O 2p": {"electrons_per_atom": 5.2, "centre_eV": -2.57, "lower_mark_eV": -4.7, "upper_mark_eV": -1.0}}, "shares_within_0.3_eV_of_the_valence_band_top_percent": {"O 2p": 59, "Mn 3d": 36, "Ca 3d": 2, "the rest": 3}, "shares_within_0.3_eV_of_the_conduction_band_bottom_percent": {"Mn 3d": 52, "O 2p": 33, "Ca 3d": 3, "In 5s": 2, "In 5p": 2, "the rest": 8}, "shares_of_the_highest_filled_state_percent": {"O 2p": 58, "Mn 3d": 38, "Ca 3d": 1, "the rest": 3}, "shares_of_the_lowest_empty_state_percent": {"Mn 3d": 52, "O 2p": 28, "In 5s": 5, "In 5p": 2, "Ca 3d": 2, "the rest": 11}}, "ground_state": {"method": "r²SCAN+U", "program": "our DFT code", "energy_above_hull_meV_per_atom": 81, "magnetic_order": "antiferromagnetic"}, "notes_on_the_results": {"notes": ["The remaining notes are on the crystal's structure and ground state.", "The crystal's relaxation began in space group Cmc2_1 with 18 atoms in the primitive cell, and didn't keep that symmetry.", "The electrons with a U may settle in several states, and this is the lowest that a search found in this cell."]}, "run_times": {"this_property": ["Our DFT code, r²SCAN+U single point with density of states, 2 runs (36 atoms, 48 k-points, 486-point k-mesh for the density of states, spin-polarised): 6.3 to 8.4 min each on 16 vCPUs (AMD EPYC).", "Of these, the runs added for the analysis of the shells (methods run: r²SCAN+U) used 1.7 vCPU-hours.", "Of these, the runs added for the analysis of the band edges (methods run: r²SCAN+U) used 2.2 vCPU-hours.", "A calculation may also rest on runs that weren't added for it."]}}